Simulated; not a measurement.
{"formula": "TaPt9Cu2", "space_group": "P4/mmm", "property": "plasma frequency and Fermi velocity", "method": {"name": "r²SCAN", "program": "The DFT code and BoltzTraP2 26.3.1", "known_error": "In our tests on 28 metals, its plasma frequencies missed the measured ones by 13% in the median and were mostly too high, most of all in the magnets Fe and FeSn, at 1.7 and 2.6 times the measured."}, "notes": ["BoltzTraP2 interpolated the bands from 5000 irreducible k-points. The sums over the Fermi surface are at 300 K, without spin–orbit coupling. The plasma frequency is Drude's, unscreened. All electrons are taken to have one mean free path λ, which isn't calculated. Correlations that make electrons heavier are left out."], "structure": {"cell": {"a": 3.914, "c": 11.614}, "sites": [["Ta", "1a", 0, 0, 0], ["Pt", "1c", 0.5, 0.5, 0], ["Pt", "2e", 0, 0.5, 0.5], ["Pt", "2h", 0.5, 0.5, 0.3345], ["Pt", "4i", 0, 0.5, 0.1679], ["Cu", "2g", 0, 0, 0.3399]], "relaxed_in": "r²SCAN", "starting_structure": "a calculated one from the Alexandria database"}, "values": {"plasma_frequency_eV": 4.33, "rms_fermi_velocity_1e5_m_per_s": 3.08, "resistivity_times_mean_free_path_1e-16_ohm_m2": 9.25, "lowest_plasma_frequency_eV": 3.74, "highest_plasma_frequency_eV": 4.59, "resistivity_times_mean_free_path_along_best_axis_1e-16_ohm_m2": 8.18, "resistivity_times_mean_free_path_along_worst_axis_1e-16_ohm_m2": 12.5}, "ground_state": {"method": "r²SCAN", "program": "dft", "energy_above_hull_meV_per_atom": 26, "magnetic_order": "none"}, "notes_on_the_results": {"notes": ["The plasma frequency is 4.59 eV in the ab plane and 3.74 along c, with a root mean square of 4.33. On their own k-mesh, these sums have 1.12 states per eV and atom at the Fermi level.", "The resistivity times λ is 8.18 × 10⁻¹⁶ Ω m² in the ab plane and 12.5 along c, with a harmonic mean of 9.25."]}, "run_times": {"this_property": ["r²SCAN single point with band energies (12 atoms, 256 k-points, bands at 56 k-points): 28 s on 4 vCPUs (Intel Xeon).", "r²SCAN single point with band energies, 17 runs (12 atoms, 256 k-points): from 10 s (bands at 126 k-points) to 40 s (bands at 320 k-points) on 16 vCPUs, summing to 6.2 min.", "BoltzTraP2, band interpolation and Boltzmann transport, 5 runs (12 atoms, 10 bands): from 4 s (56 irreducible k-points) to 24 s (1,800 irreducible k-points) on 4 vCPUs (Intel Xeon), summing to 44 s.", "BoltzTraP2, band interpolation and Boltzmann transport (12 atoms, 10 bands, 5,000 irreducible k-points): 2.1 min on 32 vCPUs (AMD EPYC).", "Together these used 2.9 vCPU-hours."]}}